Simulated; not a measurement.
{"formula": "HfTe5", "space_group": "Cm", "property": "dielectric response", "method": {"name": "r²SCAN perturbation theory for the field, and r²SCAN+rVV10 finite displacements for the vibrations, at 0 K", "program": "dft", "known_error": "In our tests against measurements, in r²SCAN, electronic permittivities over 5, in transition metals' compounds, were typically 16% too high (12 crystals), and static ones over 40 were from 6 to 130% too high, the largest worst (8, mostly measured at room temperature)."}, "notes": ["In our tests on crystals that have gaps under 1.5 eV and no Pb or Bi, the electronic permittivity was up to 40% off.", "The indices and the reflectance, at normal incidence, hold well below the gap and above the vibrations, and the polarisability is by Clausius and Mossotti's relation. A single permittivity is a mean over directions, and the single index and the reflectance follow from the mean electronic permittivity. The principal indices are listed lowest first, and the birefringence is their spread.", "Tensors have x along a and y in the plane of a and b, and a Born tensor is that of the atom at its site's listed position, with a row for each direction of the field. An element's sites are numbered in the structure's order.", "The listed frequencies are harmonic, at Γ and transverse, with each degenerate set given once. Stability away from Γ wasn't calculated.", "The static permittivity is for a cell that keeps its shape, so it leaves out any part from a piezoelectric strain.", "The remaining notes are on the crystal's structure and ground state.", "With spin–orbit coupling a gap in r²SCAN+rVV10 is usually too narrow, so it needn't be nearer the real one than the gap without."], "caution": "Some of these results are doubtful; see the notes after them.", "structure": {"cell": {"a": 13.874, "b": 3.976, "c": 8.917, "beta": 127.69}, "sites": [["Hf", "2a", 0, 0, 0], ["Te", "2a", 0.0571, 0, 0.7318], ["Te", "2a", 0.3647, 0, 0.6854], ["Te", "2a", 0.5145, 0, 0.259], ["Te", "2a", 0.695, 0, 0.1925], ["Te", "2a", 0.7539, 0, 0.9136]], "relaxed_in": "r²SCAN+rVV10", "starting_structure": "a calculated one from the Alexandria database"}, "values": {"static_permittivity": 80.2, "electronic_permittivity": 22.1, "ionic_permittivity": 58.1, "refractive_index": 4.71, "principal_refractive_indices": [2.734, 5.326, 5.53], "birefringence": 2.796, "reflectance_below_the_gap": 0.422, "electronic_polarisability_Å3_per_formula_unit": 40.7, "static_permittivity_tensor": [[54.5, 0, 2.23], [0, 178, 0], [2.23, 0, 8.63]], "electronic_permittivity_tensor": [[30.6, 0, 0.71], [0, 28.4, 0], [0.71, 0, 7.49]], "born_charges_e": [{"site": "Hf", "mean": 2.12, "tensor": [[2.29, 0, -2.21], [0, 3.56, 0], [-0.04, 0, 0.51]]}, {"site": "Te1", "mean": 4.35, "tensor": [[4.15, 0, 1.54], [0, 8.7, 0], [0.85, 0, 0.2]]}, {"site": "Te2", "mean": -3.13, "tensor": [[-2.83, 0, 0.87], [0, -6.15, 0], [-0.36, 0, -0.39]]}, {"site": "Te3", "mean": -2.66, "tensor": [[-5.16, 0, 0.41], [0, -2.21, 0], [0.49, 0, -0.6]]}, {"site": "Te4", "mean": 0.96, "tensor": [[4.71, 0, -3.17], [0, -2.02, 0], [-1.27, 0, 0.19]]}, {"site": "Te5", "mean": -1.65, "tensor": [[-3.16, 0, 2.56], [0, -1.88, 0], [0.33, 0, 0.1]]}], "infrared_active_frequencies_cm-1": [29, 40, 79, 87, 89, 93, 106, 115, 116, 121, 136, 138, 160, 171, 183], "permittivity_that_each_adds": [45.3, 2.62, 2.13, 0.12, 0.71, 2.51, 0.74, 0.92, 1.02, 0.02, 0.03, 0.92, 0.75, 0.2, 0.15], "other_optical_frequencies_cm-1": [], "highest_polar_longitudinal_frequency_cm-1": 187}, "ground_state": {"method": "r²SCAN+rVV10", "program": "dft", "energy_above_hull_meV_per_atom": 40, "magnetic_order": "none"}, "notes_on_the_results": {"notes": ["Light that passes straight through the layers has indices of 5.326 and 5.522, which differ by 0.195. The least direct gap is only 0.68 eV in r²SCAN+rVV10, whose gaps are usually too narrow, so the electronic permittivity and the figures that grow with it may be too large. In our tests r²SCAN's ε∞ was 7% above measurement in GaAs, but 29% in Cu₂O, whose band edge has d states.", "For a field straight across the layers the static permittivity is 8.63. Of the 58.1 that the ions add to the mean permittivity, 45.3 comes from the vibration at 29 cm⁻¹ (kinetic energy 91% Te). The polar vibrations' mean frequency, weighted by what each adds and taken over inverse squares, is 32 cm⁻¹.", "The lowest optical vibration's kinetic energy is 91% Te, and the highest one's 59% Te and 41% Hf.", "Spin–orbit coupling more than halves the gap in r²SCAN+rVV10, so these values, which leave it out, may be far off.", "The remaining notes are on the crystal's structure and ground state.", "The crystal lies 40 meV per atom above another structure of this formula, a measured one (COD 1527386) in space group Cmcm.", "In r²SCAN+rVV10, a gap as narrow as this crystal's is often half the real one, or less."]}, "run_times": {"this_property": ["r²SCAN+rVV10 finite-difference Γ-point phonons with their ground state, 2 runs (6 atoms): 2.2 min (225 k-points) and 6.7 min (800 k-points) on 16 vCPUs (AMD EPYC).", "r²SCAN DFPT permittivity and Born charges with their ground state (6 atoms, 225 k-points, 450-point k-mesh for the density and further k-points of its own for the field's response): 1.7 min on 16 vCPUs (AMD EPYC).", "Together these used 2.8 vCPU-hours."]}}